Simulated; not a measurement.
{"formula": "Cu2CdSnSe3S", "space_group": "Cm", "property": "point defect", "of": {"defect": "S vacancy"}, "method": {"name": "HSE06 supercell at one k-point, with the atoms held where r²SCAN left them after a search in PBEsol, and corrected for its size", "program": "VASP 6.6.1, with our DFT code for the band gap and the permittivities, and pydefect 0.10.1 for the correction", "known_error": "Seven anion vacancies' levels were 0.5 eV from measured ones on average; those tests had no host whose gap r²SCAN closes."}, "notes": ["VASP then ran HSE06 on one of the defect's structures and on the perfect cell, with the atoms held. Those are the states that were stable in r²SCAN or might become so, and the hybrid hasn't tested any other charge. The valence-band top is the perfect cell's highest level, moved by r²SCAN's step from its k-point to the true top, and the gap of 0.7 eV is HSE06's by our DFT code.", "The values leave out spin–orbit coupling.", "The remaining notes are on the crystal's structure and ground state.", "r²SCAN puts Cu's and Ag's filled d levels too high, so such a compound's gap is typically 0.6 to 1.1 eV too narrow, and can close."], "caution": "Some of these results are doubtful; see the notes after them.", "values": {"host_band_gap_eV": 0.74, "stable_charges": [0], "further_charges_may_be_stable": true, "transition_levels": []}, "structure": {"cell": {"a": 8.172, "b": 8.185, "c": 6.962, "beta": 125.59}, "sites": [["Cu", "4b", 0, 0.2357, 0], ["Cd", "2a", 0.4854, 0, 0.4789], ["Sn", "2a", 0.9977, 0, 0.4849], ["Se", "2a", 0.6104, 0, 0.2018], ["Se", "4b", 0.1355, 0.2452, 0.7686], ["S", "2a", 0.0995, 0, 0.2129]], "relaxed_in": "r²SCAN", "starting_structure": "a calculated one from the Open Quantum Materials Database"}, "ground_state": {"method": "r²SCAN", "program": "our DFT code", "energy_above_hull_meV_per_atom": 13, "magnetic_order": "none"}, "notes_on_the_results": {"notes": ["Charges from +2 to 0 were calculated, in a supercell of 48 atoms whose images lie 10.7 Å apart. There, at one mean-value k-point, away from Γ, VASP relaxed six defect structures with PBEsol, and then, with r²SCAN, the best at each charge that the defect held. A relaxation stops, often at its first step in the second functional, once it is predicted to gain under 4 meV more in the first or 8 meV in the second, and that gain is counted. One that runs out of steps may have up to 50 meV left. The size correction (after Kumagai and Oba) uses a static permittivity of 12.8 to 13.3 by axis, from our DFT code's perturbation theory with r²SCAN. That functional gives this crystal a direct gap of only 0.07 eV, so the permittivity is a rough one, from a coarse k-mesh that avoids the points of high symmetry.", "The defect is neutral at every Fermi level, with no level found in the gap. No positive state was found to be stable in the gap. No negative state was found to be stable in the gap.", "Counting from the valence-band top, the study from r²SCAN's energies, in the same gap, has no level in the gap.", "At a charge of 0, its 2 nearest Cu (at first 2.28 Å away) move about 0.75 Å outwards, its nearest Sn (at first 2.47 Å away) moves about 0.45 Å inwards, and its nearest Cd (at first 2.56 Å away) moves about 0.3 Å inwards.", "No run was made at a negative charge, since the search stops where PBEsol shows no level of the defect's own for more electrons, so such a state isn't ruled out."]}, "run_times": {"this_property": ["Our DFT code, r²SCAN single point (8 atoms, 60 k-points): 20 s on 4 vCPUs (AMD EPYC).", "Our DFT code, HSE06 single point with band energies, 2 runs (8 atoms, 75 k-points): 94 s (bands at 2 k-points) and 2.4 min (bands at 5 k-points) on 16 vCPUs (AMD EPYC).", "Our DFT code, HSE06 single point (8 atoms, 75 k-points): 60 s on 16 vCPUs (AMD EPYC).", "Our DFT code, r²SCAN single point with band energies (8 atoms, 100 k-points, bands at 4 k-points): 28 s on 4 vCPUs (AMD EPYC).", "Our DFT code, r²SCAN DFPT permittivity and Born charges with their ground state (8 atoms, 45 k-points): 2.4 min on 16 vCPUs (AMD EPYC).", "Our DFT code, r²SCAN DFPT Γ-point phonons with their ground state (8 atoms, 45 k-points): 12 min on 16 vCPUs (AMD EPYC).", "pydefect, finite-size charge corrections, 3 runs: 2 s each on 4 vCPUs (Intel Xeon), summing to 6 s.", "Its runs, timed or not, include those on the perfect crystal, and the semilocal search for the defect's structures."]}}